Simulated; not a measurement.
{"formula": "ScVO4", "space_group": "I4_1/a", "property": "large polarons", "method": {"name": "r²SCAN, by Fröhlich's model and Feynman's solution of it, from the band masses, the Born charges and the vibrations at Γ", "program": "dft", "known_error": "In our tests on six simple semiconductors and halides, the electrons' coupling lay within 20% of the value that follows from measurements in five (listed by Devreese, arXiv:cond-mat/0004497) and was half of it in CuCl (whose measured phonon we took from memory), and holes, edges of d or f bands and compounds of Pb, Bi or Po weren't tested."}, "notes": ["Masses are in electron masses, at the polar phonons' energy from each band edge, and α is the Fröhlich coupling. The model leaves out short-range forces, which can trap a carrier whatever its α.", "Here k is in the reciprocal vectors of the cell that is given.", "The remaining notes are on the crystal's structure and ground state.", "In our tests on thirteen oxides of pentavalent V, the gap in r²SCAN was from 13% narrower than the measured one to 30% wider, and more often wider."], "structure": {"origin_choice": 2, "cell": {"a": 4.851, "c": 10.619}, "sites": [["Sc", "4a", 0, 0.25, 0.125], ["V", "4b", 0, 0.25, 0.625], ["O", "16f", 0.1618, 0.0111, 0.2928]], "relaxed_in": "r²SCAN", "starting_structure": "a guess, made by putting other elements into a known structure and scaling its cell"}, "values": {"electron_frohlich_coupling": 3.92, "electron_polaron_binding_meV": 322, "electron_polaron_mass_m_e": null, "hole_frohlich_coupling": 3.21, "hole_polaron_binding_meV": 260, "hole_polaron_mass_m_e": 7.4, "mean_longitudinal_polar_phonon_meV": 78}, "ground_state": {"method": "r²SCAN", "program": "dft", "energy_above_hull_meV_per_atom": 24, "magnetic_order": "none"}, "notes_on_the_results": {"notes": ["ε∞ is 5.53 and ε₀ is 21.8, and 1/ε∞ − 1/ε₀, as a mean over directions, is 0.134. The longitudinal polar modes that screen most lie between 46 and 113 meV.", "Electrons, at Γ: the conductivity mass is 4.6, and α uses ⟨√m⟩² = 4.6. Summed over the polar modes, α is 3.92, and with a mean phonon of 78 meV the length √(ħ/2mω) is 3.3 Å. The polaron is bound by 322 meV, and its mass is 14. With the band's anisotropy, the coupling adds to the polaron's mass, to first order, as α = 4.74 would in a round band. By direction and band, the masses run from about 2.7 to 36 or more, so one mass stands for them only roughly. So heavy a carrier, with so short a length, may really be a small polaron, which this model doesn't describe. Many carriers would lie further from the edge than the band was followed, so the conductivity mass and the polaron's mass are rough. The band is no ellipsoid, and by a rough estimate its warping could change the polaron's mass by over a fifth. So the polaron's mass counts as no value. Another valley at a point near k = (0.51, 0.4, 0), 0.07 eV further from the gap, is left out.", "Holes, at Γ: the conductivity mass is 2.8, and α uses ⟨√m⟩² = 3.1, over 2 bands. Summed over the polar modes, α is 3.21, and with a mean phonon of 77 meV the length √(ħ/2mω) is 4.0 Å. The polaron is bound by 260 meV, and its mass is 7.4. With the band's anisotropy, the coupling adds to the polaron's mass, to first order, as α = 4.29 would in a round band. The bands' mixing, which is left out, would make the polaron heavier. By direction and band, the masses run from about 0.97 to 38 or more, so one mass stands for them only roughly. So heavy a carrier, with so short a length, may really be a small polaron, which this model doesn't describe. Many carriers would lie further from the edge than the band was followed, so the conductivity mass and the polaron's mass are rough. The band is no ellipsoid, and by a rough estimate its warping could change the polaron's mass by a tenth to a fifth.", "Each band within 0.12 eV of an edge is calculated out to 0.4 Å⁻¹ from it, and interpolated smoothly between the calculated directions. The conductivity mass is from the carriers' mean squared speed in those bands, by Boltzmann's weights. Their kT is set to two fifths of the phonons' energy, so that a parabolic band's current would be carried at that energy.", "For the coupling and the range of masses, a band is taken as a parabola in each direction, which understates α and the polaron's mass where it flattens further out. Where it doesn't reach the phonons' energy, the parabola is fitted where it comes nearest to that, and is rough. In the coupling, a split-off band counts by its Boltzmann factor at 300 K, or is left out if it's over 0.04 eV away and flat in some direction. A polaron's mass is the conductivity mass times the factor that Feynman's whole solution gives for the ellipsoid that best fits its band.", "The remaining notes are on the crystal's structure and ground state.", "The crystal's relaxation began in space group C2/c with 12 atoms in the primitive cell, and ended within 0.03 Å of the higher symmetry of space group I4_1/a.", "The crystal lies 24 meV per atom above another structure of this formula, a measured one (COD 4501809) in space group I4_1/amd."]}, "run_times": {"this_property": ["r²SCAN DFPT Γ-point phonons, permittivity and Born charges with their ground state (12 atoms, 128 k-points, further k-points of its own for the field's response): 22 s on 16 vCPUs (Intel Xeon).", "r²SCAN single point with band energies, 4 runs (12 atoms, 75 k-points): from 4 s (bands at 15 k-points) to 11 s (bands at 56 k-points) on 4 vCPUs (Intel Xeon), summing to 25 s.", "r²SCAN single point with band energies (12 atoms, 75 k-points, bands at 169 k-points): 31 s on 4 vCPUs (Intel Xeon).", "Together these used 9.6 vCPU-minutes."]}}